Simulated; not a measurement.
{"subject": "Diffusion of one Nb adatom on TiN(111), with a full layer of O in the places of the next N", "series": ["Adatoms on TiN(111), with a full layer of O in the places of the next N, in which the adatom changes"], "substrate": "The cell has Ti₄₈N₃₆O₂₄ and one adatom, in 10.35 × 10.35 Å at 120°, and is 24.7 Å high. The slab was cut from the bulk crystal, with 7 atomic layers, of which 4 are Ti. The lowest 3 are held at the bulk's places. A held layer of O covers its back. Its lattice constants are r²SCAN+rVV10's. The full, ordered layer is an idealised ending. The clean slab was relaxed in each semilocal method, also from one random shake, which found nothing lower by over 0.02 eV.", "method": {"r²SCAN+rVV10": "Plane-wave PAW in the DFT code, with a cutoff of 570 eV (the middle of a smooth one), 3 × 3 k-points centred on Γ, Gaussian smearing of 0.15 eV extrapolated to zero, and a dipole correction. Spin is collinear, with a free moment. Each site and saddle is converged to 0.03 eV/Å on DFT's own forces, and each saddle's DFT curvature along its path is negative or nearly zero, unless a doubt says otherwise. Forces had an SCF tolerance of 1e-6 eV an atom, which is looser than the default. Each energy had the default, and the program's search for lower electronic states.", "rev-vdW-DF2": "Converged in the same way in the same cell, with a cutoff of 510 eV. Its points began at r²SCAN+rVV10's, and it had no search of its own for other sites or paths.", "RPBE": "Converged in the same way in the same cell, with a cutoff of 510 eV. Its points began at r²SCAN+rVV10's, and it had no search of its own for other sites or paths.", "search": "The learned potential PET-MAD-S v1.6.0, corrected to this case's 20 r²SCAN+rVV10 points, proposed the structures. From 6 unlike places it found 3 sites and traced 3 paths between sites. Exchange with the surface's atoms isn't covered. Every energy here is DFT's, but which sites a saddle joins, and the stability of each point in other directions, rest on that corrected potential.", "left_out": "The energies have no zero-point or thermal part, and no spin–orbit coupling. The cell is neutral, and the surface has no defects but those named."}, "known_errors": ["Against 87 measured barriers on flat faces, mostly of metals, r²SCAN+rVV10's median error is 26% (0.08 eV), more often too high than too low, which misses our mark of 20%. Between cases that share an adatom or a substrate and differ by over 0.1 eV, it has the right order in 169 of 186 pairs, with a mean error of 47% of the mean difference. The measurements have errors too, and those of different laboratories sometimes differ severalfold. Only 9 of them aren't on metals (Ge(001), Si(001), TiO2(110), graphene), and there the median error is 31% (0.09 eV), or 26% in PBEsol.", "Against 26 measured adsorption energies of metal atoms, nearly all on metals, r²SCAN+rVV10's median error is 26% (0.53 eV; always guessing the measured median gives 15%), and it binds too strongly in 21. That misses our mark of 10%.", "A harder search from other starts, begun on another potential, was made for 19 random cases of this sort (4 slower ones, on the less symmetric faces above all, had not ended, and may do worse). It changed 1 of 18 barriers by over 0.03 eV (+0.12 eV), and 3 more had a value in only one of the searches. Rearranged structures are only met by chance, and it met one over 0.1 eV below the usual search's lowest in 4 of those cases. In one its lowest site was 0.1 eV (3%) lower.", "Thicker or wider slabs of this sort weren't tried with an adatom."], "meanings": "An adsorption energy is from the clean slab and the free atom, and is negative where the atom binds. A barrier for hopping is the highest saddle on the lowest route that was found from the adatom's lowest site to a copy of it, less that site's energy. A structure counts as rearranged, and not as a site, if an atom of the slab has left its place, or if the adatom lies over 2 Å below where it would touch the slab from above (by covalent radii).", "energies_eV": {"barrier for hopping, in the easiest direction": {"r²SCAN+rVV10": 1.371, "rev-vdW-DF2": 1.609, "RPBE": 1.532}, "adsorption energy": {"r²SCAN+rVV10": -4.951, "rev-vdW-DF2": -5.833, "RPBE": -4.709}}, "agreement_between_methods": ["The barrier for hopping spans 0.238 eV among these 3 methods, or 16% of their mean size.", "The adsorption energy spans 1.124 eV among these 3 methods, or 22% of their mean size.", "They agree on the sign of each energy that more than one of them gives."], "rates_per_second": {"about": "At 25, 100, 250 and 400 °C, for crossing one copy of that saddle from the site that its barrier counts from, by transition-state theory with no tunnelling or recrossing. Every method takes r²SCAN+rVV10's prefactors, which treat the adatom alone, on a held slab, as a quantum harmonic oscillator. The prefactors haven't been checked against measurements, and an error of 0.1 eV in a barrier changes a rate 49-fold at 25 °C and 5.6-fold at 400 °C.", "hopping, in the easiest direction": {"prefactor": "9.9e12, 9.6e12, 9.4e12, 9.3e12 (from vibrations of 6.9, 6.9 and 7.9 THz at the site, and 6.0 and 6.8 THz across the saddle)", "r²SCAN+rVV10": "6.6e-11, 2.9e-6, 5.8e-1, 5.0e2", "rev-vdW-DF2": "6.3e-15, 1.8e-9, 3.0e-3, 8.3e0", "RPBE": "1.3e-13, 2.0e-8, 1.6e-2, 3.1e1", "fastest_over_slowest": "1.1e4, 1.6e3, 2.0e2, 61"}}, "routes_in_r²SCAN+rVV10": {"barrier for hopping, in the easiest direction": "Routes of this height span the whole plane. On the corrected potential one of them has 1 move, of 3.0 Å, and advances by (0.0, 3.0) Å."}, "sites_and_saddles_in_r²SCAN+rVV10": {"lowest site": {"nearest_neighbours_A": "3 O at 2.00, 3 Ti at 2.62", "height_over_the_clean_slab's_outermost_atom_A": 1.01, "most_displaced_atom_of_the_slab": "O, by 0.24 Å", "adatom's_Bader_charge_e": 1.42, "adatom's_Hirshfeld_moment_muB": 0.0, "change_in_the_work_function_eV": -1.53, "atoms_around_the_adatom_A": "Nb 0.00 0.00 0.00; O 0.92 -1.59 -0.79; O -1.83 0.00 -0.79; O 0.92 1.59 -0.79; Ti -0.86 1.49 -1.98; Ti 1.72 0.00 -1.98; Ti -0.86 -1.49 -1.98; N 0.00 0.00 -3.23; O -1.72 2.97 -1.00; O 3.43 0.00 -1.00; O -1.72 -2.97 -1.00; Ti 1.72 2.97 -1.92; Ti 1.72 -2.97 -1.92; Ti -3.43 0.00 -1.92"}, "saddle of the hop": {"energy_over_the_lowest_site_eV": 1.371, "nearest_neighbours_A": "1 O at 1.99, 1 O at 2.00, 1 Ti at 2.61", "height_over_the_clean_slab's_outermost_atom_A": 1.35, "most_displaced_atom_of_the_slab": "Ti, by 0.20 Å", "adatom's_Bader_charge_e": 1.45, "adatom's_Hirshfeld_moment_muB": 2.3, "cell's_moment_muB": 2.48, "change_in_the_work_function_eV": -1.52, "adatom's_rough_share_of_the_motion_along_the_path": 0.87, "atoms_around_the_adatom_A": "Nb 0.00 0.00 0.00; O -1.32 0.84 -1.23; O 1.39 -0.73 -1.24; Ti -0.40 -0.70 -2.48; O -1.19 -2.06 -1.23; O 1.25 2.17 -1.24; Ti 2.24 0.84 -2.33; Ti -0.40 2.36 -2.33; N 0.47 0.82 -3.54; Ti -3.00 0.83 -2.31; Ti 2.22 -2.18 -2.31; O -3.82 -0.67 -1.33; O 1.33 -3.64 -1.33"}}, "clean_surface": {"work_function_eV": {"r²SCAN+rVV10": 5.64, "rev-vdW-DF2": 5.91, "RPBE": 5.61}, "top_layer's_d_band_centre_from_the_Fermi_level_eV": {"r²SCAN+rVV10": {"Ti": 0.68}}}, "free_atom": {"moment_muB": {"r²SCAN+rVV10": 5.0, "rev-vdW-DF2": 5.0, "RPBE": 5.0}, "has_fractional_occupations_in": ["rev-vdW-DF2"]}, "run_times": ["r²SCAN+rVV10 relaxation of a clean slab (108 atoms): 578 s on 16 vCPUs (AMD EPYC).", "search for sites and paths on the learned potential PET-MAD-S v1.6.0 (109 atoms): 120 s on 8 vCPUs (Intel Xeon).", "r²SCAN+rVV10 single points that steer the search in the DFT code, 3 runs (109 atoms): 25 to 27 s each on one H100.", "search for sites and paths on the learned potential PET-MAD-S v1.6.0, corrected to the DFT points so far, 2 runs (109 atoms): 232 to 247 s each on 8 vCPUs (Intel Xeon).", "r²SCAN+rVV10 points that settle a minimum, and its search for lower states, in the DFT code (109 atoms): 66 s on one H100.", "r²SCAN+rVV10 points that settle a saddle, and its search for lower states, in the DFT code (109 atoms): 136 s on one H100.", "r²SCAN+rVV10 single point of a clean slab, with the search for lower states, in the DFT code (108 atoms): 621 s on 16 vCPUs (AMD EPYC).", "r²SCAN+rVV10 states of a free atom in the DFT code (1 atoms): 95 s on 8 vCPUs (AMD EPYC).", "r²SCAN+rVV10 single points for the adatom's vibrations in the DFT code, 2 runs (109 atoms): 27 to 55 s each on one H100.", "rev-vdW-DF2 relaxation of a clean slab, 2 runs (108 atoms): 31 to 286 s each on 16 vCPUs (AMD EPYC).", "rev-vdW-DF2 single point of a clean slab, with the search for lower states, in the DFT code (108 atoms): 261 s on 16 vCPUs (AMD EPYC).", "rev-vdW-DF2 states of a free atom in the DFT code (1 atoms): 48 s on 8 vCPUs (AMD EPYC).", "rev-vdW-DF2 points that settle a minimum, and its search for lower states, in the DFT code (109 atoms): 51 s on one H100.", "rev-vdW-DF2 points that settle a saddle, and its search for lower states, in the DFT code (109 atoms): 124 s on one H100.", "RPBE relaxation of a clean slab, 2 runs (108 atoms): 24 to 261 s each on 16 vCPUs (AMD EPYC).", "RPBE single point of a clean slab, with the search for lower states, in the DFT code (108 atoms): 226 s on 16 vCPUs (AMD EPYC).", "RPBE states of a free atom in the DFT code (1 atoms): 28 s on 8 vCPUs (AMD EPYC).", "RPBE points that settle a minimum, and its search for lower states, in the DFT code (109 atoms): 38 s on one H100.", "RPBE points that settle a saddle, and its search for lower states, in the DFT code (109 atoms): 82 s on one H100."]}